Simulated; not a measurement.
{"formula": "Ag9InAl2", "space_group": "P4/mmm", "property": "relaxed structure and formation energy", "method": {"name": "r²SCAN", "program": "dft", "known_error": "On alloys and other crystals with few anions or none in our tests, it missed measured formation enthalpies by 0.05 eV per atom and volumes by 1.5% on average. Its competing phases and elements may have used any of our builds. Put on one zero, their energies agreed within 0.13 meV per atom in nine of ten, but about one magnetic run in fifty ended in another state."}, "notes": ["A learned potential took the relaxation's first steps, and DFT finished it. No distortion of lower symmetry was looked for, except any that an order of spins or orbitals brings, so the crystal may be unstable against one.", "The hull is built from a list of measured and predicted phases of these elements, in the same method. Most of those were relaxed by a learned potential and then loosely by DFT, which in a few left the potential's cell as it was.", "In our tests the cohesive energies of 22 transition metals missed by 0.4 eV per atom on average, and a compound carries its elements' errors in proportion.", "The states at the Fermi level are averaged over about 0.1 eV.", "A label such as Ag1 counts that element's sites, in the structure's order.", "The formation energy is relative to fcc Ag, tetragonal In and fcc Al.", "Our list of phases has no other structure of this formula, so none was compared."], "structure": {"cell": {"a": 4.116, "c": 12.183}, "sites": [["Ag", "1a", 0, 0, 0], ["Ag", "2e", 0, 0.5, 0.5], ["Ag", "2g", 0, 0, 0.338], ["Ag", "4i", 0, 0.5, 0.1761], ["In", "1c", 0.5, 0.5, 0], ["Al", "2h", 0.5, 0.5, 0.3375]], "relaxed_in": "r²SCAN", "before_relaxation": {"source": "a calculated one from the Alexandria database", "space_group": "P4/mmm", "cell": {"a": 4.149, "c": 12.38}, "sites": [["Ag", "1a", 0, 0, 0], ["Ag", "2e", 0, 0.5, 0.5], ["Ag", "2g", 0, 0, 0.3381], ["Ag", "4i", 0, 0.5, 0.1761], ["In", "1c", 0.5, 0.5, 0], ["Al", "2h", 0.5, 0.5, 0.3364]]}}, "values": {"formation_energy_eV_per_atom": -0.026, "energy_above_hull_meV_per_atom": 36, "cohesive_energy_eV_per_atom": 2.98, "band_gap_eV": 0.0, "states_at_fermi_level_per_eV_per_atom": 0.3, "unenhanced_sommerfeld_coefficient_mJ_per_K2_per_mol_of_atoms": 0.7, "density_g_per_cm3": 9.17, "volume_Å3_per_atom": 17.2, "magnetic_order": "none", "dimensions_of_bonding": 3, "is_polar": false, "nearest_neighbours_Å": {"Ag–Ag": 2.85, "Ag–Al": 2.85, "Ag–In": 2.91}, "neighbours": {"Ag1": "4 In at 2.91 Å and 8 Ag at 2.97 Å [cuboctahedron]", "Ag2": "8 Ag (4 at 2.85 and 4 at 2.91 Å) and 4 Al at 2.86 Å [cuboctahedron]", "Ag3": "8 Ag at 2.85 Å and 4 Al at 2.91 Å [cuboctahedron]", "Ag4": "2 Al at 2.85 Å, 8 Ag (2 at 2.85, 4 at 2.91 and 2 at 2.97 Å) and 2 In at 2.97 Å [cuboctahedron]", "In": "12 Ag (4 at 2.91 and 8 at 2.97 Å) [cuboctahedron]", "Al": "12 Ag (4 at 2.85, 4 at 2.86 and 4 at 2.91 Å) [cuboctahedron]"}, "shortest_distances_of_other_pairs_Å": {"Al–Al": 3.96}, "lowest_mixture_of_other_formulas": [{"formula": "Ag4Al", "space_group": "P2_13", "share_of_atoms": 0.833, "formation_energy_eV_per_atom": -0.062, "structure_is_by_analogy": true}, {"formula": "AgIn2", "space_group": "Fm-3m", "share_of_atoms": 0.1, "formation_energy_eV_per_atom": -0.066, "structure_is_by_analogy": true}, {"formula": "Ag3In", "space_group": "Pmmn", "share_of_atoms": 0.067, "formation_energy_eV_per_atom": -0.054, "structure_is_by_analogy": true}], "energy_above_that_mixture_meV_per_atom": 36}, "notes_on_the_results": {"notes": ["The AgIn₂ in the mixture lies 19 meV per atom below a measured form, which is in space group I4/mcm (COD 1509415).", "No lower state came from starting with parallel or opposed spins."]}, "run_times": {"relaxation_and_ground_state": ["The learned potential PET-MAD, first guess at the structure, which DFT may not use (12 atoms): 13 s on 4 vCPUs (AMD EPYC).", "r²SCAN single point, 7 runs (12 atoms): from 12 s (144 k-points, light settings) to 33 s (144 k-points, spin-polarised, light settings) on 4 vCPUs (Intel Xeon), summing to 2.8 min.", "r²SCAN single point, 4 runs (24 atoms, 72 k-points, spin-polarised, light settings): 10 to 28 s each on 16 vCPUs, summing to 71 s.", "r²SCAN relaxation, 7 runs (12 atoms): from 7 s (243 k-points, 8 steps) to 23 s (384 k-points, 9 steps) on 16 vCPUs, summing to 2.0 min.", "r²SCAN single point with band energies (12 atoms, 256 k-points, bands at 121 k-points): 16 s on 16 vCPUs (Intel Xeon).", "Together these used 67 vCPU-minutes."]}}